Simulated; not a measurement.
{"formula": "Ti2SnC", "space_group": "P6_3/mmc", "property": "the elastic constants, and the bulk, shear and Young's moduli", "method": {"name": "small strains, starting from the crystal as relaxed in vdW-DF-cx", "program": "VASP 6.6.1", "run_in": "vdW-DF-cx", "as_run": ["VASP strained the relaxed crystal, in vdW-DF-cx."], "in_general": "The cell is strained slightly along each independent direction, its atoms are relaxed, and the elastic constants are read from the stresses, in the ground state's own method and magnetic order. The moduli are Hill's means for a dense polycrystal at 0 K. They say how a perfect crystal gives at first, and nothing of when it yields or breaks. Our DFT code, VASP or ABINIT gives the forces and stresses, and our own scripts fit the constants to them. Outside our DFT code they also relax the atoms, and they correct VASP's stress for its cutoff."}, "notes": ["VASP strained the relaxed crystal, in vdW-DF-cx."], "values": {"bulk_modulus_in_GPa": 147, "shear_modulus_in_GPa": 100, "Young's_modulus_in_GPa": 245}, "structure": {"cell": {"a": 3.147, "c": 13.634}, "sites": [["Ti", "4f", "1/3", "2/3", 0.5813], ["Sn", "2c", "1/3", "2/3", 0.25], ["C", "2a", 0, 0, 0]], "relaxed_in": "vdW-DF-cx", "starting_structure": "a calculated one from the Materials Project"}, "notes_on_the_results": {"notes": ["Elastic constants in GPa (atoms relaxed under strains of about 2%, x along a and y in the plane of a and b): C₁₁ = 277, C₁₂ = 86.7, C₁₃ = 80.2, C₃₃ = 278, C₄₄ = 105.", "A polycrystal, by Hill's mean: bulk modulus 147 GPa, shear modulus 100 GPa, Young's modulus 245 GPa, Poisson's ratio 0.22."]}, "run_times": {"this_calculation": ["The learned potential PET-OMat, finite-difference Hessian to precondition DFT's relaxation, 4 runs (8 atoms): 7 to 8 s each on 4 vCPUs (AMD EPYC), summing to 31 s.", "VASP, vdW-DF-cx relaxation in a fixed cell for the elastic constants, 4 runs (8 atoms, 2,205 k-points): from 6.2 min (2 steps) to 42 min (3 steps) on 16 vCPUs (AMD EPYC), summing to 91 min.", "Together these used 24 vCPU-hours."]}}